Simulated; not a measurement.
{"formula": "Bi5TiNbWO15", "space_group": "C2", "property": "effective masses", "method": {"name": "r²SCAN without spin–orbit coupling or phonons, as the bare bands' conductivity masses, averaged over each edge's carriers at 300 K", "program": "The DFT code and BoltzTraP2 26.3.1", "known_error": "We have no test on bands as narrow as its holes', whose masses depend strongly on the functional, and whose real carriers often hop as small polarons, while in our tests the electrons' masses of 12 semiconductors were 8% off HSE06's."}, "notes": ["A carrier's mass is the harmonic mean over directions.", "The distance to the next band is the least at one k-point, among the states within 0.1 eV of the edge.", "Spin–orbit coupling on its heavy atoms can change the masses markedly.", "Values are capped at 50 mₑ. A heavier mass is only rough, and the interpolation's noise can make it far too light.", "Coordinates of k are in the reciprocal axes of the conventional cell."], "values": {"electron_mass_mₑ": 1.6, "electron_masses_by_direction_mₑ": {"along b": 0.72, "along c": 2.1, "normal to the bc plane": "over 50"}, "electron_density_of_states_mass_mₑ": 2.2, "effective_density_of_conduction_states_at_300_K_per_cm3": 8.1e+19, "conduction_bottom_at": "zone-boundary point k = (1, 0, 0)", "distance_to_the_next_conduction_band_eV": 0.69, "hole_mass_mₑ": 3.6, "hole_masses_by_direction_mₑ": {"along c": 1.6, "along b": 4.4, "normal to the bc plane": "over 50"}, "hole_density_of_states_mass_mₑ": 4.5, "effective_density_of_valence_states_at_300_K_per_cm3": 2.4e+20, "valence_top_at": "near k = (0.23, 0, −0.23)", "distance_to_the_next_valence_band_eV": 0.15}, "structure": {"cell": {"a": 42.217, "b": 5.489, "c": 5.439, "beta": 97.1}, "sites": [["Bi", "4c", 0.0687, -0.0071, 0.0415], ["Bi", "4c", 0.069, 0.4978, 0.5889], ["Bi", "4c", 0.1298, 0, 0.5972], ["Bi", "4c", 0.1301, 0.4921, 0.1468], ["Bi", "4c", 0.2494, 0.0168, 0.7576], ["Ti", "4c", 0.1978, 0.0668, 0.2006], ["Nb", "4c", 0.1977, 0.5691, 0.7014], ["W", "2a", 0, 0.5301, 0], ["W", "2b", 0, 0.0302, 0.5], ["O", "4c", 0.0082, 0.3209, 0.2532], ["O", "4c", 0.0082, 0.8207, 0.2624], ["O", "4c", 0.0425, 0.0999, 0.6197], ["O", "4c", 0.0425, 0.6005, 0.9619], ["O", "4c", 0.0997, 0.2759, 0.3596], ["O", "4c", 0.0992, 0.2791, 0.8588], ["O", "4c", 0.0997, 0.7755, 0.3309], ["O", "4c", 0.0989, 0.7787, 0.8299], ["O", "4c", 0.1545, 0.581, 0.5919], ["O", "4c", 0.1559, 0.0895, 0.2223], ["O", "4c", 0.1987, 0.3862, -0.001], ["O", "4c", 0.199, 0.8887, 0.9035], ["O", "4c", 0.2109, 0.3148, 0.492], ["O", "4c", 0.2106, 0.8168, 0.4338], ["O", "4c", 0.25, 0.6158, 0.8253]], "relaxed_in": "r²SCAN", "starting_structure": "a calculated one from the Materials Project"}, "ground_state": {"method": "r²SCAN", "program": "dft", "energy_above_hull_meV_per_atom": 1, "magnetic_order": "none"}, "notes_on_the_results": {"notes": ["Electrons, whose edge lies at the zone-boundary point k = (1, 0, 0): 0.72 mₑ along b, 2.14 along c and 16000 normal to the bc plane, with a harmonic mean of 1.61. Their density-of-states mass, with all bands and valleys, is 2.18 mₑ. At the edge's own wavevector, the next band lies 0.73 eV higher. Among the states within 0.1 eV of the edge, that vertical distance falls to about 0.69 eV.", "Holes, whose edge lies at a point near k = (0.23, 0, −0.23): 1.64 mₑ along c, 4.43 along b and 3800 normal to the bc plane, with a harmonic mean of 3.58. Their density-of-states mass, with all bands and valleys, is 4.49 mₑ. At the edge's own wavevector, the next band lies 0.30 eV lower. Among the states within 0.1 eV of the edge, that vertical distance falls to about 0.15 eV.", "The remaining notes are on the crystal's structure and ground state.", "Without spin–orbit coupling, a wide gap in r²SCAN of an oxide of Bi is typically within about 10% of the measured edge of absorption."]}, "run_times": {"this_property": ["r²SCAN single point with band energies, 6 runs (46 atoms, 25 k-points): from 11 s (bands at 1 k-point) to 4.7 min (bands at 320 k-points) on 16 vCPUs (AMD EPYC), summing to 14 min.", "BoltzTraP2, band interpolation and Boltzmann transport (46 atoms, 9 bands, 437 irreducible k-points): 4 s on 4 vCPUs (AMD EPYC).", "Together these used 3.8 vCPU-hours."]}}